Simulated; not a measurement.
{"formula": "WO3", "space_group": "Im-3", "property": "Seebeck coefficient against doping and temperature", "of": {"carriers": "electrons"}, "method": {"name": "Boltzmann equation at a constant relaxation time, on HSE06's bands with spin–orbit coupling, as our own script fitted them to its levels and r²SCAN's", "program": "The DFT code and BoltzTraP2 26.3.1", "known_error": "In our only tests with gaps over 1 eV in r²SCAN, on three oxides and TiCoSb, whose gaps reach 2.2 eV, it fell short of all 14 measured coefficients, typically by a third."}, "notes": ["BoltzTraP2 interpolated the bands from 194 k-points that symmetry leaves distinct, and misses further points near the edges by about 1 meV.", "Each mass is that of one parabolic band with as many electrons and the same conductivity or Seebeck coefficient.", "While one sign of carrier conducts, the coefficient depends on how the relaxation time changes with energy, and not on its length. The second set of values has scattering in proportion to the density of states, which in doped crystals missed measurements by more, nearly always falling short, and sometimes had the wrong sign.", "Doping only moves the Fermi level in the static crystal's bands, which is crude at 10²¹ per cm³. Phonon drag and polarons are left out, and whether the crystal can be so doped or so heated isn't calculated.", "The remaining notes are on the crystal's structure and ground state.", "The gap in r²SCAN is typically 20 to 30% too narrow, by our tests.", "With spin–orbit coupling a gap in r²SCAN is usually too narrow, so it needn't be nearer the real one than the gap without."], "caution": "The crystal's structure or ground state is in some doubt; see the notes after the results.", "structure": {"cell": {"a": 7.476}, "sites": [["W", "8c", 0.25, 0.25, 0.25], ["O", "24g", 0, 0.2159, 0.2802]], "relaxed_in": "r²SCAN", "starting_structure": "a calculated one from the Materials Project"}, "values": {"net_doping_per_cm3": [1e+18, 1e+19, 1e+20, 1e+21], "seebeck_coefficient_microvolt_per_K": {"300 K": [-422, -233, -108, -44], "600 K": [-564, -370, -206, -81], "900 K": [-650, -453, -268, -109]}, "seebeck_coefficient_with_scattering_by_density_of_states_microvolt_per_K": {"300 K": [-352, -167, -34, -38], "600 K": [-455, -261, -98, -62], "900 K": [-532, -337, -162, -80]}, "conductivity_over_relaxation_time_1e18_per_ohm_m_s": {"300 K": [0.089, 0.89, 8.3, 79], "600 K": [0.084, 0.84, 8.2, 77], "900 K": [0.081, 0.81, 8.0, 76]}, "fermi_level_above_the_conduction_band_bottom_eV": {"300 K": [-0.06, 0.01, 0.12, 0.33], "600 K": [-0.18, -0.06, 0.09, 0.33], "900 K": [-0.34, -0.16, 0.03, 0.32]}, "conductivity_mass_in_electron_masses": {"300 K": [0.32, 0.32, 0.34, 0.36], "600 K": [0.33, 0.34, 0.34, 0.36], "900 K": [0.35, 0.35, 0.35, 0.37]}, "seebeck_mass_in_electron_masses": {"300 K": [0.57, 0.59, 0.85, 1.5], "600 K": [0.86, 0.89, 1.1, 1.4], "900 K": [1.1, 1.1, 1.2, 1.3]}, "highest_power_factor_over_relaxation_time_1e10_W_per_m_K2_s": {"300 K": 22, "600 K": 59, "900 K": 96}, "doping_at_that_power_factor_per_cm3": {"300 K": 5e+20, "600 K": 5e+20, "900 K": 6e+20}, "seebeck_coefficient_at_that_power_factor_microvolt_per_K": {"300 K": -73, "600 K": -117, "900 K": -140}, "with_a_coefficient_of_at_least_100_microvolt_per_K": {"highest_power_factor_over_relaxation_time_1e10_W_per_m_K2_s": {"300 K": 12}, "doping_at_that_power_factor_per_cm3": {"300 K": 1e+20}, "seebeck_coefficient_at_that_power_factor_microvolt_per_K": {"300 K": -100}}, "gap_of_these_bands_eV": 1.89}, "ground_state": {"method": "r²SCAN", "program": "dft", "energy_above_hull_meV_per_atom": 41, "magnetic_order": "none"}, "notes_on_the_results": {"notes": ["The bands are r²SCAN's, corrected by a fit to HSE06's own levels at 34 k-points. Near the edges the fit misses a point that is left out of it by about 3 meV, on average.", "The bands have a gap of 1.89 eV, against a gap of 1.09 eV in r²SCAN with spin–orbit coupling.", "Within 0.3 eV of their bottom, the conduction bands have minima at Γ (one valley, shared by 2 bands), at H (one valley, 0.20 eV higher) and at H (one valley, shared by 2 bands, 0.28 eV higher). Valleys with a barrier of under 15 meV between them count as one.", "The highest power factor is sought among the dopings of 10¹⁷ to 10²¹ per cm³ that give the coefficient the carriers' own sign, and leave the Fermi level within 0.5 eV of the gap. At 300 K its coefficient is under 100 μV/K in size, so the carriers' own conduction of heat would leave a poor thermoelectric.", "The remaining notes are on the crystal's structure and ground state.", "The crystal lies 41 meV per atom above another structure of this formula, a measured one (COD 2106293) in space group P-1."]}, "run_times": {"this_property": ["r²SCAN+SOC single point with band energies, 5 runs (16 atoms, 4×4×4 k-mesh): from 7 s (bands at 4 k-points) to 25 s (bands at 95 k-points) on 16 vCPUs (AMD EPYC), summing to 75 s.", "Gaussian-process model of a hybrid's correction to the bands, 3 runs: 1 to 2 s each on 4 vCPUs (AMD EPYC), summing to 5 s.", "HSE06+SOC single point with band energies, 2 runs (16 atoms, 3×3×3 k-mesh, light settings): 85 s (bands at 12 k-points) and 96 s (bands at 18 k-points) on 16 vCPUs (AMD EPYC).", "BoltzTraP2, band interpolation and Boltzmann transport (16 atoms, 15 bands, 194 irreducible k-points): 11 s on 4 vCPUs (AMD EPYC).", "BoltzTraP2, band interpolation and search for valleys (16 atoms, 15 bands, 194 irreducible k-points): 8 s on 4 vCPUs (AMD EPYC).", "Together these used 70 vCPU-minutes."]}}